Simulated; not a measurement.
{"formula": "Cu4Zr7S16", "space_group": "R3m", "property": "self-trapping of a carrier as a small polaron", "of": {"carrier": "hole"}, "method": {"name": "r²SCAN supercell at one k-point, searched from several distortions in PBEsol, with the carrier's self-interaction avoided by taking its energy from an orbital of the distorted, neutral cell and its forces from a run with a twentieth of it", "program": "VASP 6.6.1, with our DFT code for the permittivities", "known_error": "In 34 cases in oxides and halides, of which only three were free holes, it agreed with measurement on whether a carrier traps itself."}, "notes": ["Only a few of the crystal's bonds and sites were distorted, so a trap elsewhere isn't ruled out.", "The remaining notes are on the crystal's structure and ground state.", "r²SCAN puts Cu's and Ag's filled d levels too high, so such a compound's gap is typically 0.6 to 1.1 eV too narrow, and can close."], "structure": {"cell": {"a": 7.424, "c": 35.788}, "sites": [["Cu", "3a", 0, 0, 0], ["Cu", "3a", 0, 0, 0.119], ["Cu", "3a", 0, 0, 0.2866], ["Cu", "3a", 0, 0, 0.6202], ["Zr", "3a", 0, 0, 0.8099], ["Zr", "9b", 0.1616, 0.8384, 0.3891], ["Zr", "9b", 0.1676, 0.8324, 0.8931], ["S", "3a", 0, 0, 0.1845], ["S", "3a", 0, 0, 0.4304], ["S", "3a", 0, 0, 0.6838], ["S", "3a", 0, 0, 0.9341], ["S", "9b", 0.1612, 0.8388, 0.7658], ["S", "9b", 0.1678, 0.8322, 0.2642], ["S", "9b", 0.1694, 0.8306, 0.0176], ["S", "9b", 0.1743, 0.8257, 0.5178]], "relaxed_in": "r²SCAN", "starting_structure": "a guess, made by putting other elements into another crystal's structure, and relaxing or resizing it with learned potentials"}, "values": {"trapping_energy_eV": 0.0}, "ground_state": {"method": "r²SCAN", "program": "our DFT code", "energy_above_hull_meV_per_atom": 0, "magnetic_order": "none"}, "notes_on_the_results": {"notes": ["The supercell has 81 atoms, and its images lie 12.7 Å apart. In that cell, at one mean-value k-point, away from Γ, VASP relaxed seven starting distortions with PBEsol, in which none bound the hole, and then the likeliest of them with r²SCAN. In r²SCAN, at that k-point, the undistorted cell's highest filled orbital is 55% on Cu, 39% on S and 6% on Zr, counting only what lies within spheres about the atoms.", "No self-trapped hole was found. From the likeliest starting structure it spread too far to count as localised in both functionals, even when the forces that it exerts on the atoms were artificially increased. So the trapping energy is given as 0. A large polaron, wider than the cell, isn't ruled out.", "A starting distortion around a single atom was calculated for Cu and S, and for no other element. A lower state may have been missed, since the starting structures covered two of the four sites of Cu and two of the eight sites of S."]}, "run_times": {"this_property": ["Our DFT code, r²SCAN single point (27 atoms, 25 k-points): 12 s on 4 vCPUs (AMD EPYC).", "Our DFT code, r²SCAN DFPT permittivity and Born charges with their ground state (27 atoms, 25 k-points): 15 min on 16 vCPUs (AMD EPYC).", "Our DFT code, r²SCAN DFPT Γ-point phonons with their ground state (27 atoms, 25 k-points): 4.1 h on 16 vCPUs (Intel Xeon).", "pydefect, finite-size charge corrections: 3 s on 4 vCPUs (AMD EPYC)."]}}